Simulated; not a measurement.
{"formula": "C22H14Br2N2", "space_group": "Pnc2", "property": "orbital make-up of the electronic states", "method": {"name": "r²SCAN+rVV10, with Löwdin's projections of the states", "program": "our DFT code", "known_error": "In our tests on 61 crystals, our DFT code and VASP agreed within 0.05 eV on a centre and 1 point on a share nine times in ten, but another choice of orbitals often changes a share by 10 to 60% of itself, and typically moves a centre by 0.1 eV, or by 0.3 for an early metal's d and 0.7 for a metal's p."}, "notes": ["Our DFT code projects the states on free atoms' orbitals, made orthogonal by Löwdin's method, and our own script averages over energy, so counts and shares are approximate.", "A shell's centre is the mean energy of the middle 80% of its filled states, over all its element's atoms, and its marks are the means around their 10% and 90% points. Its count includes its share of the bonds, so a formally empty shell has one too.", "What a shell has below the lowest energy that is counted, as in the 2s bands of N, O and F, is left out, so its count can be short.", "Energies are from the valence-band top, and states are counted down to −12 eV. A shell may have gaps between its marks, so its centre is a mean and needn't be a level. Weight in a distant band can pull a mark far out, and the centre too.", "The shares of the highest filled and the lowest empty state are means over any states that are degenerate with them. Those within 0.3 eV can differ, since a flatter band nearby can outweigh that state.", "The rest of the states lies in shells that aren't named, such as most elements' outer s, or in no orbital, as between the atoms.", "These states are calculated without spin–orbit coupling, which would split Br 4p.", "The remaining notes are on the crystal's structure and ground state.", "In a crystal of molecules, the gap in r²SCAN+rVV10 was typically 35 to 45% narrower than by G₀W₀ in our tests."], "values": {"filled_shells": {"C 2p": {"electrons_per_atom": 2.8, "centre_eV": -4.56, "lower_mark_eV": -9.4, "upper_mark_eV": -0.6}, "H 1s": {"electrons_per_atom": 0.7, "centre_eV": -5.4, "lower_mark_eV": -9.4, "upper_mark_eV": -2.6}, "N 2p": {"electrons_per_atom": 3.5, "centre_eV": -3.33, "lower_mark_eV": -8.8, "upper_mark_eV": -0.6}, "Br 4p": {"electrons_per_atom": 5.0, "centre_eV": -2.36, "lower_mark_eV": -5.5, "upper_mark_eV": -0.7}}, "shares_within_0.3_eV_of_the_valence_band_top_percent": {"C 2p": 88, "N 2p": 6, "Br 4p": 4, "H 1s": 1, "the rest": 2}, "shares_within_0.3_eV_of_the_conduction_band_bottom_percent": {"C 2p": 69, "N 2p": 23, "Br 4p": 1, "the rest": 6}, "shares_of_the_highest_filled_state_percent": {"C 2p": 85, "Br 4p": 8, "N 2p": 4, "the rest": 2}, "shares_of_the_lowest_empty_state_percent": {"C 2p": 69, "N 2p": 23, "Br 4p": 2, "the rest": 6}}, "structure": {"cell": {"a": 7.677, "b": 11.118, "c": 10.311}, "sites": [["C", "4c", 0.0465, 0.1409, 0], ["C", "4c", 0.0423, 0.6387, 0.2694], ["C", "4c", 0.0602, 0.0522, 0.0967], ["C", "4c", 0.0908, 0.6387, 0.3999], ["C", "4c", 0.1717, 0.232, 0.9977], ["C", "4c", 0.168, 0.6326, 0.1729], ["C", "4c", 0.1976, 0.0636, 0.1841], ["C", "4c", 0.2678, 0.6365, 0.4321], ["C", "4c", 0.3163, 0.1574, 0.1733], ["C", "4c", 0.3436, 0.6284, 0.205], ["C", "4c", 0.393, 0.6319, 0.335], ["H", "4c", 0.0948, 0.1387, 0.744], ["H", "4c", 0.1279, 0.6296, 0.0722], ["H", "4c", 0.1623, 0.1979, 0.4246], ["H", "4c", 0.3073, 0.64, 0.5331], ["H", "4c", 0.4248, 0.1646, 0.2404], ["H", "4c", 0.4425, 0.6245, 0.1301], ["H", "4c", 0.4702, 0.13, 0.8609], ["N", "4c", 0.3035, 0.2406, 0.0809], ["Br", "4c", 0.2342, 0.553, 0.8154]], "relaxed_in": "r²SCAN+rVV10", "starting_structure": "a measured one from the Crystallography Open Database"}, "ground_state": {"method": "r²SCAN+rVV10", "program": "our DFT code", "energy_above_hull_meV_per_atom": 289, "magnetic_order": "none"}, "run_times": {"this_property": ["Our DFT code, r²SCAN+rVV10 single point with density of states (80 atoms, 36 k-points, 240-point k-mesh for the density of states): 6.5 min on 16 vCPUs (Intel Xeon)."]}}